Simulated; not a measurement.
{"series": "Light impurities in Rh, at vacancies", "what_changes": "the guest", "about": "These values are gathered from the members' own records, and the series may have further members that aren't given here. A pair of members is compared in the methods that have both. The methods disagree on it if two put it in opposite orders, each by more than any stated margin, and it's otherwise too close to tell if one is within that margin. Signs are counted likewise. A percentage is null where the mean size is within the margin. Agreement between methods doesn't show that they're right.", "quantities": [{"quantity": "the static solution energy from the guest's element, with the removed atom going to its own pure element, in eV", "methods_and_checks": [{"for": ["H"], "about": "Calculated in VASP, in an ideal crystal, at r²SCAN's structures, which began from learned potentials' searches. The other methods are single points. A check against measurements of hydrogen in metals met our marks for the heats of solution, solubilities and vacancies' binding or dissociation energies."}, {"for": ["He"], "about": "Calculated in VASP, in an ideal crystal, at r²SCAN's structures, which began from learned potentials' searches. The other methods are single points. A check against measurements of helium in metals had too few cases for a verdict."}, {"for": ["B", "C", "N", "O"], "about": "Calculated in VASP, in an ideal crystal, at r²SCAN's structures, which began from learned potentials' searches. The other methods are single points. A check against measurements of B, C, N or O in metals missed our marks for the heats of solution."}, {"for": ["F", "P", "S", "Cl", "Ar", "Br", "I"], "about": "Calculated in VASP, in an ideal crystal, at r²SCAN's structures, which began from learned potentials' searches. The other methods are single points. We found no sound measurement for this sort of guest and host, so these values are unchecked."}], "members": [{"member": "H", "note": "The guest's element is taken as H₂ gas.", "r²SCAN": 1.59, "r²SCAN+rVV10": 1.73, "PBEsol": 1.72, "RPBE": 1.66}, {"member": "He", "note": "The guest's element is taken as He gas.", "r²SCAN": 3.34, "r²SCAN+rVV10": 3.5, "PBEsol": 3.66, "RPBE": 3.36}, {"member": "B", "note": "The guest's element is taken as α-rhombohedral B.", "r²SCAN": 1.0, "r²SCAN+rVV10": 1.13, "PBEsol": 1.23, "RPBE": 0.96}, {"member": "C", "note": "The guest's element is taken as diamond, which is not its standard state.", "r²SCAN": 2.28, "r²SCAN+rVV10": 2.48, "PBEsol": 2.54, "RPBE": 2.07}, {"member": "N", "note": "The guest's element is taken as N₂ gas.", "r²SCAN": 2.66, "r²SCAN+rVV10": 2.73, "PBEsol": 2.71, "RPBE": 2.84}, {"member": "O", "note": "The guest's element is taken as O₂ gas.", "r²SCAN": 1.32, "r²SCAN+rVV10": 1.37, "PBEsol": 1.63, "RPBE": 1.63}, {"member": "F", "note": "The guest's element is taken as F₂ gas.", "r²SCAN": 0.92, "r²SCAN+rVV10": 0.98, "PBEsol": 1.56, "RPBE": 1.34}, {"member": "P", "note": "The guest's element is taken as P₂ gas, which is not its standard state. Its own record lists a doubt.", "r²SCAN": -1.28, "r²SCAN+rVV10": -1.47, "PBEsol": -1.53, "RPBE": -0.86}, {"member": "S", "note": "The guest's element is taken as S₂ gas, which is not its standard state.", "r²SCAN": 0.37, "r²SCAN+rVV10": 0.25, "PBEsol": 0.21, "RPBE": 0.66}, {"member": "Cl", "note": "The guest's element is taken as Cl₂ gas. Its own record lists a doubt.", "r²SCAN": 2.71, "r²SCAN+rVV10": 2.64, "PBEsol": 2.85, "RPBE": 3.04}, {"member": "Ar", "note": "The guest's element is taken as Ar gas. Its own record lists a doubt.", "r²SCAN": 7.06, "r²SCAN+rVV10": 7.06, "PBEsol": 7.24, "RPBE": 7.25}, {"member": "Br", "note": "The guest's element is taken as Br₂ gas, which is not its standard state. Its own record lists a doubt.", "r²SCAN": 2.89, "r²SCAN+rVV10": 2.77, "PBEsol": 2.8, "RPBE": 3.1}, {"member": "I", "note": "The guest's element is taken as I₂ gas, which is not its standard state. Its own record lists a doubt.", "r²SCAN": 2.45, "r²SCAN+rVV10": 2.25, "PBEsol": 2.17, "RPBE": 2.62}], "agreement": {"margin": 0.03, "all methods": {"on_each_member's_sign": {"agree": 13, "disagree": 0}, "on_each_pair's_order": {"agree": 73, "disagree": 4, "too_close_to_tell": 1}}, "r²SCAN+rVV10 against r²SCAN": {"on_each_member's_sign": {"agree": 13, "disagree": 0}, "on_each_pair's_order": {"agree": 76, "disagree": 2}, "mean_difference": 0.00846, "mean_absolute_difference_as_percent_of_the_mean_size": 5.1, "mean_absolute_difference_in_changes_between_members_as_percent_of_their_mean_size": 7.7}, "PBEsol against r²SCAN": {"on_each_member's_sign": {"agree": 13, "disagree": 0}, "on_each_pair's_order": {"agree": 75, "disagree": 3}, "mean_difference": 0.114, "mean_absolute_difference_as_percent_of_the_mean_size": 10.2, "mean_absolute_difference_in_changes_between_members_as_percent_of_their_mean_size": 14.4}, "RPBE against r²SCAN": {"on_each_member's_sign": {"agree": 13, "disagree": 0}, "on_each_pair's_order": {"agree": 76, "disagree": 1, "too_close_to_tell": 1}, "mean_difference": 0.182, "mean_absolute_difference_as_percent_of_the_mean_size": 9.6, "mean_absolute_difference_in_changes_between_members_as_percent_of_their_mean_size": 10.2}}}, {"quantity": "the static binding energy of an interstitial guest to the vacancy, positive where they attract, in eV", "methods_and_checks": [{"for": ["H"], "about": "Calculated in VASP, in an ideal crystal, at r²SCAN's structures, which began from learned potentials' searches. The other methods are single points. A check against measurements of hydrogen in metals met our marks for the heats of solution, solubilities and vacancies' binding or dissociation energies."}, {"for": ["He"], "about": "Calculated in VASP, in an ideal crystal, at r²SCAN's structures, which began from learned potentials' searches. The other methods are single points. A check against measurements of helium in metals had too few cases for a verdict."}, {"for": ["B", "C", "N", "O"], "about": "Calculated in VASP, in an ideal crystal, at r²SCAN's structures, which began from learned potentials' searches. The other methods are single points. A check against measurements of B, C, N or O in metals missed our marks for the heats of solution."}, {"for": ["F", "P", "S", "Cl", "Ar", "Br", "I"], "about": "Calculated in VASP, in an ideal crystal, at r²SCAN's structures, which began from learned potentials' searches. The other methods are single points. We found no sound measurement for this sort of guest and host, so these values are unchecked."}], "members": [{"member": "H", "r²SCAN": 0.49, "r²SCAN+rVV10": 0.51, "PBEsol": 0.48, "RPBE": 0.41}, {"member": "He", "r²SCAN": 3.58, "r²SCAN+rVV10": 3.67, "PBEsol": 3.62, "RPBE": 3.48}, {"member": "B", "r²SCAN": 0.6, "r²SCAN+rVV10": 0.72, "PBEsol": 0.78, "RPBE": 0.42}, {"member": "C", "r²SCAN": 0.51, "r²SCAN+rVV10": 0.55, "PBEsol": 0.56, "RPBE": 0.42}, {"member": "N", "r²SCAN": 0.9, "r²SCAN+rVV10": 0.93, "PBEsol": 0.97, "RPBE": 0.83}, {"member": "O", "r²SCAN": 1.54, "r²SCAN+rVV10": 1.67, "PBEsol": 1.82, "RPBE": 1.51}, {"member": "F", "r²SCAN": 3.26, "r²SCAN+rVV10": 3.44, "PBEsol": 3.64, "RPBE": 3.19}, {"member": "P", "note": "Its own record lists a doubt.", "r²SCAN": 2.86, "r²SCAN+rVV10": 3.2, "PBEsol": 3.52, "RPBE": 2.44}, {"member": "S", "r²SCAN": 2.72, "r²SCAN+rVV10": 2.99, "PBEsol": 3.12, "RPBE": 2.35}, {"member": "Cl", "note": "Its own record lists a doubt.", "r²SCAN": 4.38, "r²SCAN+rVV10": 4.62, "PBEsol": 4.6, "RPBE": 3.98}, {"member": "Ar", "note": "Its own record lists a doubt.", "r²SCAN": 7.17, "r²SCAN+rVV10": 7.42, "PBEsol": 7.38, "RPBE": 6.78}, {"member": "Br", "note": "Its own record lists a doubt.", "r²SCAN": 5.97, "r²SCAN+rVV10": 6.3, "PBEsol": 6.47, "RPBE": 5.45}, {"member": "I", "note": "Its own record lists a doubt.", "r²SCAN": 7.76, "r²SCAN+rVV10": 8.2, "PBEsol": 8.53, "RPBE": 7.04}], "agreement": {"margin": 0.03, "all methods": {"on_each_member's_sign": {"agree": 13, "disagree": 0}, "on_each_pair's_order": {"agree": 74, "disagree": 0, "too_close_to_tell": 4}}, "r²SCAN+rVV10 against r²SCAN": {"on_each_member's_sign": {"agree": 13, "disagree": 0}, "on_each_pair's_order": {"agree": 77, "disagree": 0, "too_close_to_tell": 1}, "mean_difference": 0.191, "mean_absolute_difference_as_percent_of_the_mean_size": 5.9, "mean_absolute_difference_in_changes_between_members_as_percent_of_their_mean_size": 5.4}, "PBEsol against r²SCAN": {"on_each_member's_sign": {"agree": 13, "disagree": 0}, "on_each_pair's_order": {"agree": 76, "disagree": 0, "too_close_to_tell": 2}, "mean_difference": 0.288, "mean_absolute_difference_as_percent_of_the_mean_size": 9.0, "mean_absolute_difference_in_changes_between_members_as_percent_of_their_mean_size": 9.7}, "RPBE against r²SCAN": {"on_each_member's_sign": {"agree": 13, "disagree": 0}, "on_each_pair's_order": {"agree": 75, "disagree": 0, "too_close_to_tell": 3}, "mean_difference": -0.265, "mean_absolute_difference_as_percent_of_the_mean_size": 8.2, "mean_absolute_difference_in_changes_between_members_as_percent_of_their_mean_size": 8.5}}}]}